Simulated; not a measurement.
{"formula": "SrSb2F12", "space_group": "P-1", "property": "quasiparticle band gap", "method": {"name": "G₀W₀ from r²SCAN, without phonons or spin–orbit coupling, but for the values that name the coupling", "program": "dft", "known_error": "In our tests on 11 crystals to which it gave over 7 eV, G₀W₀ from r²SCAN missed the measured band gap by 0.45 eV on average and by up to 0.9, and was too wide in all five oxides and too narrow in three of four fluorides."}, "notes": ["For the gap with spin–orbit coupling, each band edge is moved as the coupling moves it in r²SCAN.", "Excitons absorb light below this gap: in our calculations on halides by 0.1 eV in a network with a narrow gap, as in PbI₂, and by 0.5 to 2.3 eV where the gap is wide or the complexes are separate, as in NaCl, LiF and Cs₂TiBr₆.", "The DFT code gives the quasiparticle levels, and our own scripts extrapolate them in plane waves and k-points and interpolate them onto a denser mesh of k-points.", "Coordinates of k are in the reciprocal axes of the conventional cell."], "caution": "Some of these results are doubtful; see the notes after them.", "structure": {"cell": {"a": 4.785, "b": 4.815, "c": 8.762, "alpha": 100.92, "beta": 91.37, "gamma": 97.77}, "sites": [["Sr", "1a", 0, 0, 0], ["Sb", "2i", 0.4113, 0.3062, 0.7246], ["F", "2i", 0.1704, 0.9541, 0.717], ["F", "2i", 0.1295, 0.4531, 0.8615], ["F", "2i", 0.2404, 0.4049, 0.555], ["F", "2i", 0.3559, 0.3358, 0.2115], ["F", "2i", 0.3041, 0.8594, 0.3832], ["F", "2i", 0.4425, 0.7946, 0.0872]], "relaxed_in": "r²SCAN+rVV10", "starting_structure": "a guess, made by putting other elements into another crystal's structure, and relaxing or resizing it with learned potentials"}, "values": {"band_gap_eV": 9.73, "gap_type": "direct, or nearly so", "valence_top_at": "Γ", "conduction_bottom_at": "Γ", "least_direct_gap_eV": 9.73, "numerical_error_eV": 0.1, "quasiparticle_weight_at_valence_top": 0.8, "quasiparticle_weight_at_conduction_bottom": 0.87, "gap_between_the_same_states_in_r²SCAN_eV": 5.77, "gap_between_the_same_states_with_bare_exchange_eV": 17.8, "band_gap_with_spin_orbit_eV": 9.73, "least_direct_gap_with_spin_orbit_eV": 9.73}, "ground_state": {"method": "r²SCAN+rVV10", "program": "dft", "energy_above_hull_meV_per_atom": 0, "band_gap_eV": 5.73, "band_gap_with_spin_orbit_eV": 5.74, "magnetic_order": "none"}, "notes_on_the_results": {"notes": ["G₀W₀ starts from r²SCAN without rVV10, whose gap on this structure is 5.77 eV.", "Other k-points, in another valley or along a flat band, lie so near an edge in energy that whether the gap is direct is too close to tell. Taken at face value, the valence band is about as high at the zone-boundary point k = (0, 0, 0.5) as at Γ.", "On 40 k-points, with the screening and the empty bands cut off at 100 eV, G₀W₀'s gap is an unconverged 9.41 eV. Extrapolating the mesh, from 18 and 40 points, changes that by −0.01 eV. Extrapolating the basis, by runs with harder PAW files and cutoffs of up to 260 eV on a coarser mesh, and by a remainder that is fitted to higher cutoffs in small cells, changes it by +0.33 eV. The numerical error is about ±0.10 eV, mostly from the basis.", "Leaving out phonons usually makes so wide a gap wider than the real one, but G₀W₀ itself can fall short here, and the two errors then partly cancel: against measured gaps with the phonons' narrowing removed, G₀W₀ from r²SCAN was 0.3 eV too narrow in MgO and 0.9 in LiF.", "Spin–orbit coupling changes r²SCAN's gap by under 0.02 eV.", "The remaining notes are on the crystal's structure and ground state.", "The crystal's relaxation moved far from the starting structure."]}, "run_times": {"this_property": ["G₀W₀@r²SCAN quasiparticle energies with their ground state, 3 runs (15 atoms): from 7 s (18 k-points, 507 bands, 100 eV screening cutoff) to 54 s (40 k-points, 507 bands, 100 eV screening cutoff) on 16 vCPUs, summing to 1.8 min.", "G₀W₀@r²SCAN quasiparticle energies with their ground state, 3 runs (15 atoms, 4 k-points): from 12 s (507 bands, 100 eV screening cutoff) to 41 s (1,012 bands, 165 eV screening cutoff) on 4 vCPUs (Intel Xeon), summing to 76 s.", "r²SCAN+rVV10 single point with band energies (15 atoms, 48 k-points, bands at 27 k-points): 8 s on 16 vCPUs (Intel Xeon).", "r²SCAN single point (15 atoms, 48 k-points): 12 s on 4 vCPUs (AMD EPYC).", "r²SCAN single point (15 atoms, 216 k-points): 10 s on 16 vCPUs (AMD EPYC).", "r²SCAN single point with band energies (15 atoms, 48 k-points, bands at 175 k-points): 14 s on 16 vCPUs (AMD EPYC).", "r²SCAN single point with band energies (15 atoms, 48 k-points, bands at 15 k-points): 13 s on 4 vCPUs (AMD EPYC).", "r²SCAN+SOC single point with band energies (15 atoms, 48 k-points, with a search for the band edges over many further k-points): 16 s on 16 vCPUs (Intel Xeon).", "Together these used 48 vCPU-minutes."]}}